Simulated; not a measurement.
{"material": "amorphous SiO₂/largely crystalline HfO₂ with an oxide layer of 50% Ca and 50% Pr", "family": "dipole layers between amorphous silica and largely crystalline hafnia", "design": {"dopant": "Pr", "codopant": "Ca", "share": 50}, "added_cations_1e14_per_cm2": {"Ca": 3.63, "Pr": 3.63}, "method": "Learned potentials made this structure. NEP89 quenched the two films, and PET-MAD relaxed them, and then, with every mass set to 25 u, melted the middle of the stack at 5000 K, held it at 3200 K for 4.5 ps, cooled it to 1400 K in 9 ps and then to 100 K, and relaxed it. r²SCAN in our DFT code at 500 eV (PAW, Γ point, dipole correction) then relaxed it for up to 12 steps, towards 0.12 eV/Å. Atoms tagged 0 stayed where the potentials put them, and those tagged 2 moved as one body. The undoped stacks' and crystalline oxides' values were calculated beforehand in our DFT code, with the same PAW files. A threshold shift is the vacuum step of a blank, which is the same stack with a layer of HfO₂, less this stack's. The learned potential is poor for open 4f shells, so it melted La in place of Pr, and only the DFT relaxation tells the two apart. There Pr is trivalent, with its 4f electrons held in the core, so their levels are left out of the gap.", "check_against_measurements": "This method missed its check: for six elements, differences between mean shifts were 0.32 V off, where 0.25 was allowed and predicting no change gives 0.44. That supports a large change's direction, and not its size. The other quantities are unchecked. No measured shift was compared for Ca. No measured shift was compared for Pr.", "limits": "There is no silicon channel, gate metal or fixed charge, and the layer was put at the interface by hand. The potentials have no explicit long-range electrostatics. PET-MAD's energies favour large dipoles more than r²SCAN's do, so it probably exaggerates differences between layers. The slab's free faces can set its gap. The melt's height is fixed by an assumed volume for each oxide, which the added thickness mostly repeats.", "note": "This is one small glass. Its step scatters from glass to glass by 0.6 to 1.2 V, depending on the layer, so only the mean of many is a prediction. A state's shares are as our DFT code divides it among the atoms, and another division would give other shares.", "caution": "Some of these results are doubtful; see the notes after them.", "zero_of_the_shifts": "The blank only adds HfO₂ to HfO₂, which should shift nothing, yet its vacuum step lies 0.26 ± 0.05 V from that of the stack with no layer, for an unknown cause. So the zero of these shifts is unsure by about that much, and those from the blank were mostly more negative than the measured ones.", "threshold_shift_of_all_cells_V": {"mean": -0.807, "standard_error": 0.086, "cells": 125, "mean_from_the_stack_with_no_layer": -0.549}, "r2SCAN": {"vacuum_step_hafnia_less_silica_eV": -0.156, "slab_gap_eV": 3.992, "highest_filled_state_shares": {"O": 0.95, "Si": 0.0, "Hf": 0.04, "Ca": 0.0, "Pr": 0.0}, "lowest_empty_state_shares": {"O": 0.61, "Si": 0.1, "Hf": 0.05, "Ca": 0.07, "Pr": 0.18}, "threshold_shift_V": -0.76, "largest_force_left_eV_per_angstrom": 0.379, "dopants": {"Ca": {"effective_coordination_number": 5.01, "oxygen_bond_angstrom": 2.294, "share_of_its_oxygens_on_Si": 0.22, "share_of_its_oxygens_on_Hf": 0.78}, "Pr": {"effective_coordination_number": 5.15, "oxygen_bond_angstrom": 2.388, "share_of_its_oxygens_on_Si": 0.7, "share_of_its_oxygens_on_Hf": 0.4}}, "Si_O_Si_bridges": 42, "oxygens_on_one_Si": 12, "O_O_bonds": 0}, "structure_from_the_learned_potentials": {"cell_angstrom": [10.5, 10.5, 30.0], "elements": "O O O O O O O O O O Si O O Si O Si O Si Si Si O O Si O Si Si O O O O O O O O O Si Si Si Si O O O O Si Si Si Si O O O O O O Si O Si Si Si O Si Si O O O Si O O O O O O O O O Hf O O Hf O O O O Hf Hf O Hf Hf O O O O O O O Hf Hf Hf O O O Hf O O O O Hf O O O O O Hf Hf O O O O Hf O O O Hf Hf O O Hf Hf O O O Hf O Hf O O Hf Hf O Hf O Hf O O O O O Ca O Ca O Ca O O O Pr O O Pr Pr Ca O Pr", "tags": "111111010110011001101100110001111110100000001100101011010100010101000000212212122222111121121111122112211112221212222211212122112222211111212211111111111111111111", "positions_angstrom": [[1.697, 4.741, 12.39], [3.146, 6.522, 13.707], [9.741, 10.202, 11.328], [1.513, 0.42, 10.191], [9.858, 4.442, 11.251], [9.927, 3.467, 13.64], [4.453, 9.65, 7.208], [7.677, 1.171, 13.108], [8.537, 1.467, 6.759], [8.995, 6.924, 11.14], [3.196, 5.49, 12.508], [7.376, 3.233, 5.446], [0.946, 4.693, 7.448], [3.95, 2.594, 12.726], [6.022, 0.119, 11.034], [6.876, 3.673, 9.369], [5.668, 2.308, 6.971], [6.262, 0.616, 12.566], [1.789, 1.952, 10.609], [7.638, 4.477, 6.487], [7.494, 4.721, 10.465], [6.97, 2.144, 9.881], [7.037, 1.801, 6.231], [3.736, 7.984, 9.267], [2.471, 1.943, 15.387], [10.483, 10.299, 9.946], [4.227, 7.091, 6.86], [0.634, 2.072, 7.039], [2.06, 8.692, 7.341], [7.783, 8.536, 12.769], [4.17, 4.19, 12.89], [3.81, 6.001, 11.028], [5.636, 9.795, 13.3], [0.727, 2.314, 11.81], [1.758, 8.849, 15.27], [10.15, 5.696, 7.472], [8.938, 7.387, 12.691], [1.544, 3.213, 7.777], [5.978, 0.838, 9.618], [6.539, 0.26, 5.854], [0.088, 8.867, 9.173], [5.784, 6.479, 8.836], [7.687, 3.846, 7.985], [4.573, 2.698, 8.097], [6.152, 8.266, 12.824], [4.767, 7.028, 10.13], [0.469, 8.68, 7.591], [9.09, 5.178, 6.346], [5.639, 7.786, 11.31], [5.279, 3.87, 9.012], [5.832, 7.295, 14.045], [10.352, 9.984, 6.816], [3.218, 2.207, 11.335], [0.337, 8.182, 14.804], [9.738, 0.863, 8.946], [0.353, 3.827, 12.373], [5.798, 6.813, 7.229], [8.98, 5.496, 10.427], [4.536, 1.378, 9.053], [9.944, 0.983, 7.346], [3.575, 8.362, 7.678], [8.469, 6.098, 13.548], [6.461, 5.6, 6.4], [3.316, 1.844, 13.992], [6.073, 9.755, 7.071], [5.478, 2.056, 12.695], [9.519, 5.755, 8.965], [6.605, 8.215, 6.919], [3.15, 3.108, 7.436], [6.627, 10.364, 8.486], [1.504, 2.949, 9.365], [10.481, 7.232, 7.074], [4.624, 1.308, 22.737], [2.927, 5.244, 20.897], [1.122, 8.03, 24.126], [1.119, 9.283, 22.543], [9.857, 1.234, 17.061], [6.37, 5.445, 23.026], [2.807, 10.357, 20.82], [1.124, 6.558, 22.738], [6.37, 4.07, 24.496], [8.118, 9.285, 22.543], [9.871, 5.447, 23.026], [4.623, 2.778, 24.128], [2.824, 7.875, 20.612], [1.157, 9.016, 20.376], [6.249, 6.498, 18.963], [0.951, 10.213, 18.565], [8.121, 6.561, 22.736], [2.962, 2.717, 20.452], [9.883, 9.453, 15.337], [1.124, 4.032, 22.546], [6.35, 5.241, 20.895], [4.577, 5.165, 18.947], [1.328, 3.859, 20.465], [10.012, 6.335, 19.07], [0.819, 10.459, 16.487], [2.873, 1.63, 24.554], [2.871, 4.071, 24.504], [6.359, 7.912, 20.5], [9.741, 0.921, 19.069], [9.867, 1.632, 24.553], [2.873, 6.882, 24.554], [0.418, 2.4, 19.55], [7.32, 4.135, 15.459], [6.366, 1.14, 19.391], [4.846, 10.4, 18.906], [6.371, 9.322, 24.502], [8.122, 1.313, 22.728], [4.622, 6.56, 22.735], [2.738, 0.795, 16.544], [9.869, 0.196, 23.027], [4.565, 9.072, 20.383], [6.37, 6.879, 24.553], [9.871, 6.881, 24.552], [4.627, 9.284, 22.541], [4.618, 4.033, 22.545], [2.871, 0.196, 23.026], [3.092, 6.184, 16.947], [9.903, 10.402, 20.854], [1.12, 1.308, 22.743], [4.644, 3.772, 20.402], [4.623, 8.029, 24.126], [7.411, 4.76, 18.661], [2.872, 9.322, 24.495], [8.121, 2.78, 24.122], [2.908, 6.475, 19.08], [9.783, 4.958, 20.666], [8.121, 4.037, 22.54], [6.376, 1.628, 24.551], [8.12, 8.03, 24.127], [9.87, 4.073, 24.498], [6.374, 0.193, 23.026], [0.004, 6.804, 15.485], [2.689, 3.392, 16.018], [7.864, 3.92, 20.407], [8.124, 8.874, 20.411], [9.893, 7.843, 20.616], [1.121, 2.781, 24.13], [9.642, 5.28, 17.356], [2.872, 5.443, 23.031], [9.866, 9.323, 24.498], [1.332, 5.034, 18.843], [8.192, 2.305, 19.139], [6.37, 10.405, 20.975], [8.209, 7.357, 18.718], [4.735, 4.312, 16.906], [5.031, 2.56, 18.619], [2.996, 1.17, 18.861], [1.098, 7.562, 18.756], [1.235, 5.125, 16.377], [10.34, 8.095, 13.212], [0.984, 1.386, 14.946], [7.973, 10.252, 18.934], [4.054, 7.665, 15.595], [5.982, 6.494, 16.897], [6.318, 2.619, 20.842], [8.053, 6.446, 15.962], [7.585, 3.858, 13.338], [8.619, 3.323, 17.147], [4.521, 7.744, 18.766], [9.853, 0.542, 13.341]]}, "structure_after_r2SCAN": {"cell_angstrom": [10.5, 10.5, 30.0], "elements": "O O O O O O O O O O Si O O Si O Si O Si Si Si O O Si O Si Si O O O O O O O O O Si Si Si Si O O O O Si Si Si Si O O O O O O Si O Si Si Si O Si Si O O O Si O O O O O O O O O Hf O O Hf O O O O Hf Hf O Hf Hf O O O O O O O Hf Hf Hf O O O Hf O O O O Hf O O O O O Hf Hf O O O O Hf O O O Hf Hf O O Hf Hf O O O Hf O Hf O O Hf Hf O Hf O Hf O O O O O Ca O Ca O Ca O O O Pr O O Pr Pr Ca O Pr", "tags": "111111010110011001101100110001111110100000001100101011010100010101000000212212122222111121121111122112211112221212222211212122112222211111212211111111111111111111", "positions_angstrom": [[1.607, 4.831, 12.138], [3.08, 6.545, 13.522], [9.495, 10.063, 11.189], [1.387, 0.412, 10.302], [9.689, 4.514, 11.315], [9.998, 3.728, 13.715], [4.453, 9.65, 7.208], [7.519, 1.12, 13.076], [8.537, 1.467, 6.759], [8.78, 7.018, 10.997], [3.122, 5.448, 12.396], [7.376, 3.233, 5.446], [0.946, 4.693, 7.448], [3.779, 2.506, 12.716], [5.954, 0.094, 11.013], [6.876, 3.673, 9.369], [5.668, 2.308, 6.971], [6.085, 0.605, 12.547], [1.655, 1.965, 10.64], [7.638, 4.477, 6.487], [7.423, 4.746, 10.446], [6.975, 2.148, 9.905], [7.037, 1.801, 6.231], [3.736, 7.984, 9.267], [2.041, 1.535, 15.097], [10.407, 10.273, 9.951], [4.227, 7.091, 6.86], [0.634, 2.072, 7.039], [2.06, 8.692, 7.341], [7.583, 8.558, 12.791], [3.916, 4.096, 12.965], [3.831, 5.868, 10.932], [5.427, 9.824, 13.284], [0.579, 2.405, 11.782], [1.335, 8.423, 15.31], [10.15, 5.696, 7.472], [8.631, 7.319, 12.575], [1.544, 3.213, 7.777], [5.978, 0.838, 9.618], [6.539, 0.26, 5.854], [0.088, 8.867, 9.173], [5.784, 6.479, 8.836], [7.687, 3.846, 7.985], [4.573, 2.698, 8.097], [5.933, 8.282, 12.921], [4.739, 6.995, 10.132], [0.469, 8.68, 7.591], [9.09, 5.178, 6.346], [5.498, 7.744, 11.398], [5.279, 3.87, 9.012], [5.672, 7.414, 14.227], [10.352, 9.984, 6.816], [3.116, 2.184, 11.286], [-0.07, 7.806, 14.789], [9.738, 0.863, 8.946], [0.301, 3.916, 12.355], [5.798, 6.813, 7.229], [8.888, 5.548, 10.396], [4.536, 1.378, 9.053], [9.944, 0.983, 7.346], [3.575, 8.362, 7.678], [8.029, 6.017, 13.28], [6.461, 5.6, 6.4], [3.108, 1.583, 13.86], [6.073, 9.755, 7.071], [5.333, 2.049, 12.662], [9.519, 5.755, 8.965], [6.605, 8.215, 6.919], [3.15, 3.108, 7.436], [6.627, 10.364, 8.486], [1.504, 2.949, 9.365], [10.481, 7.232, 7.074], [3.963, 0.711, 22.406], [2.252, 4.663, 20.584], [0.461, 7.432, 23.796], [0.458, 8.686, 22.212], [9.471, 0.965, 16.839], [5.709, 4.847, 22.695], [2.207, 9.789, 20.5], [0.463, 5.96, 22.408], [5.709, 3.472, 24.166], [7.457, 8.688, 22.213], [9.21, 4.849, 22.695], [3.962, 2.18, 23.797], [2.186, 7.306, 20.294], [0.518, 8.47, 20.071], [5.636, 5.873, 18.722], [0.376, 9.83, 18.356], [7.46, 5.963, 22.405], [2.182, 2.178, 19.982], [9.43, 9.04, 15.337], [0.463, 3.434, 22.216], [5.726, 4.593, 20.563], [3.928, 4.586, 18.671], [0.589, 3.323, 20.166], [9.351, 5.82, 18.781], [0.38, 10.125, 16.342], [2.212, 1.032, 24.223], [2.21, 3.473, 24.174], [5.708, 7.304, 20.214], [9.021, 0.424, 18.792], [9.206, 1.034, 24.223], [2.212, 6.284, 24.223], [-0.92, 2.05, 19.793], [7.029, 3.902, 15.057], [5.707, 0.563, 19.043], [4.256, 9.739, 18.52], [5.71, 8.724, 24.171], [7.461, 0.716, 22.397], [3.96, 5.962, 22.404], [2.297, 0.413, 16.276], [9.208, -0.402, 22.696], [3.936, 8.469, 20.062], [5.709, 6.281, 24.222], [9.21, 6.284, 24.221], [3.966, 8.687, 22.21], [3.957, 3.435, 22.214], [2.21, -0.402, 22.695], [2.448, 5.631, 16.672], [9.226, 9.82, 20.515], [0.459, 0.71, 22.412], [3.967, 3.169, 20.09], [3.962, 7.432, 23.795], [6.881, 4.217, 18.406], [2.211, 8.725, 24.164], [7.46, 2.182, 23.792], [2.235, 5.892, 18.776], [9.099, 4.558, 20.427], [7.46, 3.44, 22.21], [5.715, 1.031, 24.22], [7.459, 7.432, 23.796], [9.209, 3.475, 24.167], [5.713, -0.405, 22.695], [-0.535, 6.397, 15.256], [2.08, 2.976, 15.745], [7.296, 3.253, 20.082], [7.472, 8.312, 20.087], [9.242, 7.317, 20.296], [0.46, 2.183, 23.8], [9.004, 4.854, 17.036], [2.211, 4.845, 22.7], [9.205, 8.725, 24.168], [0.62, 4.479, 18.535], [7.374, 1.706, 18.61], [5.722, 9.809, 20.625], [7.536, 6.847, 18.391], [4.018, 3.857, 16.596], [4.349, 1.974, 18.328], [2.517, 0.566, 18.562], [0.454, 7.058, 18.453], [0.539, 4.609, 15.981], [10.06, 7.943, 13.143], [0.616, 0.906, 14.582], [7.368, 9.688, 18.586], [3.65, 7.28, 15.681], [5.356, 5.863, 16.648], [5.675, 2.015, 20.507], [7.465, 6.118, 15.707], [7.65, 3.678, 13.027], [8.002, 2.92, 16.815], [3.875, 7.15, 18.429], [9.426, -0.042, 13.309]]}, "notes_on_the_results": {"known_limit": "Where our DFT code holds a lanthanide's 4f shell in the core, it uses pslibrary's PAW files with an added f projector. That projector was set by agreement with VASP, so a repeat in VASP isn't wholly independent. "}, "run_times": ["melt and quench of 2 cells with the learned potential PET-MAD, 64 runs (162 atoms): 2,072 to 5,404 s each on 4 vCPUs (AMD EPYC, Intel Xeon).", "r²SCAN relaxation in our DFT code, 126 runs (162 atoms): 146 to 1,388 s each on 16 vCPUs (AMD EPYC, Intel Xeon).", "HSE06 single point in our DFT code, 4 runs (162 atoms): 453 to 1,267 s each on 16 vCPUs (AMD EPYC, Intel Xeon)."]}